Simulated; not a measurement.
{"formula": "BaNiFeF7", "space_group": "Cc", "property": "dielectric response", "method": {"name": "r²SCAN+U (U = 2.4 eV on Ni and 2.5 eV on Fe) finite displacements for the vibrations and the Born charges, by forces and Berry phases, and HSE06 perturbation theory for the electronic permittivity, at 0 K, in its magnetic order", "program": "dft", "known_error": "In our tests of this method on magnetic insulators in which HSE06 gave a value, most of them with a U, the electronic permittivity was typically 5% from the measured one (12 crystals, whose mean errors reached 10%), and the static one typically 7% (15, many measured at room temperature, whose mean errors reached 21%)."}, "notes": ["Perturbation theory here doesn't take r²SCAN with spin, so the electronic permittivity is HSE06's, on the same structure.", "The indices and the reflectance, at normal incidence, hold well below the gap and above the vibrations, and the polarisability is by Clausius and Mossotti's relation. A single permittivity is a mean over directions, and the single index and the reflectance follow from the mean electronic permittivity. The principal indices are listed lowest first, and the birefringence is their spread.", "Tensors have x along a and y in the plane of a and b, and a Born tensor is that of the atom at its site's listed position, with a row for each direction of the field. An element's sites are numbered in the structure's order.", "The listed frequencies are harmonic, at Γ and transverse, with each degenerate set given once. Stability away from Γ wasn't calculated.", "The static permittivity is for a cell that keeps its shape, so it leaves out any part from a piezoelectric strain.", "The remaining notes are on the crystal's structure and ground state.", "In our tests on five chlorides and bromides, the gap in r²SCAN with a U was up to 1.5 eV too narrow. We have tested no fluoride, whose gap may be several eV too narrow.", "r²SCAN+U can choose the wrong magnetic order, or give one to a crystal that really has none."], "values": {"static_permittivity": 9.03, "electronic_permittivity": 2.5, "ionic_permittivity": 6.53, "refractive_index": 1.58, "principal_refractive_indices": [1.563, 1.586, 1.595], "birefringence": 0.032, "reflectance_below_the_gap": 0.051, "electronic_polarisability_Å3_per_formula_unit": 10.4, "static_permittivity_tensor": [[8.67, 0, -0.09], [0, 8.47, 0], [-0.09, 0, 9.94]], "electronic_permittivity_tensor": [[2.54, 0, 0.01], [0, 2.52, 0], [0.01, 0, 2.44]], "born_charges_e": [{"site": "Ba", "mean": 2.74, "tensor": [[2.74, -0.04, -0.06], [0.01, 2.82, -0.05], [-0.05, 0.01, 2.65]]}, {"site": "Ni", "mean": 2.14, "tensor": [[2.24, 0.02, 0.1], [-0.09, 2.2, -0.16], [0.08, -0.03, 1.99]]}, {"site": "Fe", "mean": 3.39, "tensor": [[3.46, 0.11, -0.06], [0.02, 3.43, -0.21], [-0.05, 0.11, 3.29]]}, {"site": "F1", "mean": -1.19, "tensor": [[-1.74, 0.15, -0.31], [0.14, -0.86, 0.08], [-0.32, 0.08, -0.99]]}, {"site": "F2", "mean": -1.11, "tensor": [[-0.87, -0.27, 0.13], [-0.28, -1.23, 0.18], [0.12, 0.22, -1.22]]}, {"site": "F3", "mean": -1.19, "tensor": [[-1.59, -0.28, -0.13], [-0.27, -1.1, -0.23], [-0.14, -0.26, -0.87]]}, {"site": "F4", "mean": -1.18, "tensor": [[-0.99, 0.21, 0.03], [0.24, -1.38, 0.06], [0.05, 0.02, -1.16]]}, {"site": "F5", "mean": -1.17, "tensor": [[-0.94, 0.05, 0.08], [0.07, -1.26, 0.3], [0.05, 0.27, -1.32]]}, {"site": "F6", "mean": -1.22, "tensor": [[-0.86, -0.41, 0.29], [-0.4, -1.39, 0.49], [0.3, 0.49, -1.43]]}, {"site": "F7", "mean": -1.21, "tensor": [[-1.45, -0.1, -0.06], [-0.12, -1.24, -0.29], [-0.04, -0.32, -0.94]]}], "infrared_active_frequencies_cm-1": [73, 83, 84, 90, 98, 101, 115, 125, 128, 131, 137, 146, 159, 163, 168, 173, 176, 176, 179, 183, 195, 195, 202, 205, 219, 229, 236, 239, 241, 257, 261, 273, 277, 291, 299, 305, 313, 316, 327, 328, 338, 355, 364, 385, 401, 425, 430, 435, 439, 447, 455, 455, 492, 518, 528, 551, 561], "permittivity_that_each_adds": [0.01, 1.57, 0.15, 0.31, 0.59, 0.41, 0.0, 0.19, 0.0, 0.13, 0.0, 0.11, 0.11, 0.35, 0.03, 0.0, 0.06, 0.03, 0.01, 0.12, 0.02, 0.19, 0.0, 0.04, 0.01, 0.0, 0.0, 0.03, 0.09, 0.13, 0.04, 0.1, 0.17, 0.06, 0.02, 0.22, 0.14, 0.06, 0.04, 0.05, 0.01, 0.02, 0.0, 0.05, 0.03, 0.01, 0.03, 0.0, 0.11, 0.24, 0.13, 0.14, 0.0, 0.02, 0.01, 0.07, 0.02], "other_optical_frequencies_cm-1": [], "highest_polar_longitudinal_frequency_cm-1": 605}, "structure": {"cell": {"a": 10.822, "b": 9.839, "c": 5.569, "beta": 117.77}, "sites": [["Ba", "4a", 0, 0.1808, 0], ["Ni", "4a", 0.1925, 0.3968, 0.6271], ["Fe", "4a", 0.3164, 0.1139, 0.8651], ["F", "4a", 0.0018, 0.3085, 0.507], ["F", "4a", 0.1271, 0.4415, 0.2412], ["F", "4a", 0.139, 0.0415, 0.7683], ["F", "4a", 0.2581, 0.2796, 0.9809], ["F", "4a", 0.2576, 0.2119, 0.5267], ["F", "4a", 0.3745, 0.0461, 0.2374], ["F", "4a", 0.3807, 0.4586, 0.7348]], "relaxed_in": "r²SCAN+U (U = 2.4 eV on Ni and 2.5 eV on Fe)", "starting_structure": "a calculated one from the Open Quantum Materials Database"}, "ground_state": {"method": "r²SCAN+U", "program": "dft", "energy_above_hull_meV_per_atom": 12, "magnetic_order": "antiferromagnetic"}, "notes_on_the_results": {"notes": ["Of the 6.53 that the ions add to the mean permittivity, 1.57 comes from the vibration at 83 cm⁻¹ (kinetic energy 54% Ba and 31% F) and 0.59 from that at 97 cm⁻¹ (64% Ba and 25% F). The polar vibrations' mean frequency, weighted by what each adds and taken over inverse squares, is 118 cm⁻¹.", "The lowest optical vibration's kinetic energy is 84% Ba, and the highest one's 94% F.", "For comparison, the crystal was relaxed again and calculated wholly in PBEsol, with a U of 3.5 eV on Fe and 6.2 eV on Ni. Its volume there is 0.5% smaller. Its gap on the k-mesh is then 2.68 eV. That gives a mean electronic permittivity of 2.81 and a static one of 10.7, with the lowest vibration at 67 cm⁻¹. That relaxation, and any run in PBEsol with phonons or Berry phases, count in this record's times, but not in its values."]}, "run_times": {"this_property": ["r²SCAN+U finite-difference Γ-point phonons with their ground state (40 atoms, 45 k-points, spin-polarised): 94 min on 16 vCPUs (Intel Xeon).", "r²SCAN+U single point with Berry-phase polarisation, 61 runs (40 atoms, 54 k-points, spin-polarised): 46 s to 3.9 min each on 16 vCPUs, summing to 2.1 h.", "HSE06 single point (40 atoms, 8 k-points, spin-polarised): 96 s on 16 vCPUs (Intel Xeon).", "HSE06 DFPT permittivity and Born charges with their ground state (40 atoms, 8 k-points, further k-points of its own for the field's response, spin-polarised): 19 min on 32 vCPUs (Intel Xeon).", "PBEsol+U single point, 2 runs (40 atoms, spin-polarised): 30 s (20 k-points) and 90 s (84 k-points) on 16 vCPUs (Intel Xeon).", "PBEsol+U relaxation (40 atoms, 20 k-points, spin-polarised, 6 steps): 62 s on 16 vCPUs (Intel Xeon).", "PBEsol+U single point with band energies, 3 runs (40 atoms, 84 k-points, spin-polarised): from 86 s (bands at 17 k-points) to 4.5 min (bands at 76 k-points) on 16 vCPUs (Intel Xeon), summing to 7.9 min.", "PBEsol+U DFPT Γ-point phonons, permittivity and Born charges with their ground state (40 atoms, 45 k-points, further k-points of its own for the field's response, spin-polarised): 61 min on 16 vCPUs (Intel Xeon).", "Together these used 88 vCPU-hours."]}}